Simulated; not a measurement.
{"formula": "Rh6Sn4B", "space_group": "P6_3/mmc", "property": "electric field gradients and quadrupole couplings", "method": {"name": "r²SCAN", "program": "dft", "known_error": "In our tests on 74 crystals, 83 quadrupole couplings of various elements lay typically 10% from the measured ones, and within 25% four times in five, though small ones can be far off."}, "notes": ["The gradients are for atoms at rest. Vzz is the tensor's principal value of largest size. A coupling is the size of eQVzz/h, for the isotope's tabulated quadrupole moment Q (Stone, IAEA, INDC(NDS)-0833, 2021). A site's number counts its element's sites in the structure's order.", "Spin–orbit coupling is left out, which can move the gradients at and beside Sn. In our tests it moved some heavy elements' by next to nothing, and Bi's in Bi₂Se₃ by over half."], "caution": "Some of these results are doubtful; see the notes after them.", "structure": {"cell": {"a": 5.614, "c": 13.752}, "sites": [["Rh", "12k", 0.1679, 0.3358, 0.0936], ["Sn", "2b", 0, 0, 0.25], ["Sn", "2c", "1/3", "2/3", 0.25], ["Sn", "4f", "1/3", "2/3", 0.5759], ["B", "2a", 0, 0, 0]], "relaxed_in": "r²SCAN", "starting_structure": "a measured one from the Crystallography Open Database"}, "values": {"sites": {"Rh": {"Vzz_1e21_V_per_m2": -7.05, "asymmetry": 0.49}, "Sn1": {"Vzz_1e21_V_per_m2": -26.7, "asymmetry": 0.0}, "Sn2": {"Vzz_1e21_V_per_m2": -32.0, "asymmetry": 0.0}, "Sn3": {"Vzz_1e21_V_per_m2": 13.7, "asymmetry": 0.0}, "B": {"Vzz_1e21_V_per_m2": -0.24, "asymmetry": 0.0, "Vzz_axis": "along c", "isotope": "11B", "quadrupole_coupling_size_MHz": 0.236, "highest_NQR_line_MHz": 0.118}}}, "ground_state": {"method": "r²SCAN", "program": "dft", "energy_above_hull_meV_per_atom": 0, "magnetic_order": "none"}, "notes_on_the_results": {"notes": ["By Löwdin's projections, B's p orbital along the axis of Vzz holds 0.85 electrons, and the two across it 0.81 each on average. These counts move charge from anions to cations, so they compare only between sites with like neighbours, and to about 0.03 electron. In our tests an imbalance of under 0.2 electron followed the gradient poorly.", "At Rh, Sn1, Sn2 and Sn3, a coarser mesh of k-points may change the gradient by up to a quarter, or by 0.04 × 10²¹ V/m² where it is small."]}, "run_times": {"this_property": ["r²SCAN single point with electric field gradients, 2 runs (22 atoms): 13 s (324 k-points) and 18 s (720 k-points) on 16 vCPUs (AMD EPYC).", "r²SCAN single point (22 atoms, 324 k-points): 23 s on 16 vCPUs (AMD EPYC).", "Together these used 14 vCPU-minutes."]}}